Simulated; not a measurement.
{"formula": "Mg2InMoO6", "space_group": "P1", "property": "relaxed structure and formation energy", "method": {"name": "r²SCAN+U (U = 2.7 eV on Mo)", "program": "dft", "known_error": "On oxides and halides with a U in our tests, it missed measured formation enthalpies by 0.03 eV per atom and volumes by 1% on average. Its competing phases and elements may have used any of our builds. Put on one zero, their energies agreed within 0.13 meV per atom in nine of ten, but about one magnetic run in fifty ended in another state."}, "notes": ["A learned potential took the relaxation's first steps, and DFT finished it. No distortion of lower symmetry was looked for, except any that an order of spins or orbitals brings, so the crystal may be unstable against one.", "The hull is built from a list of measured and predicted phases of these elements, in the same method. Most of those were relaxed by a learned potential and then loosely by DFT, which in a few left the potential's cell as it was.", "The energies of the metals with a U, and of O₂, F₂ and Cl₂, each have a shift that is fitted to measured formation enthalpies.", "A label such as Mg1 counts that element's sites, in the structure's order.", "The formation energy is relative to hcp Mg, tetragonal In, Mo's fitted energy and O₂'s fitted energy.", "Our list of phases has no other structure of this formula, so none was compared.", "The gap in r²SCAN+U may be too narrow, but a U on Mo or W can also open a gap in a crystal that is really a metal.", "r²SCAN+U can choose the wrong magnetic order, or give one to a crystal that really has none.", "A U can give moments to a compound with one d electron that really has none, as it does the metal SrVO₃, and VO₂, whose ions really pair."], "caution": "Some of these results are doubtful; see the notes after them.", "structure": {"cell": {"a": 5.193, "b": 5.217, "c": 5.573, "alpha": 62.16, "beta": 62.44, "gamma": 61.05}, "sites": [["Mg", "1a", 0, 0, 0], ["Mg", "1a", 0.4959, 0.5137, 0.4991], ["In", "1a", 0.7908, 0.7902, 0.6421], ["Mo", "1a", 0.2921, 0.3075, 0.1163], ["O", "1a", 0.1065, 0.3854, 0.8291], ["O", "1a", 0.1885, 0.9239, 0.3112], ["O", "1a", 0.3777, 0.7005, 0.8191], ["O", "1a", 0.5509, 0.2212, 0.3038], ["O", "1a", 0.6816, 0.1151, 0.8225], ["O", "1a", 0.905, 0.5872, 0.3026]], "relaxed_in": "r²SCAN+U (U = 2.7 eV on Mo)", "before_relaxation": {"source": "a calculated one from the Alexandria database", "space_group": "P1", "cell": {"a": 5.261, "b": 5.289, "c": 5.659, "alpha": 62.21, "beta": 62.42, "gamma": 61.02}, "sites": [["Mg", "1a", 0, 0, 0], ["Mg", "1a", 0.4978, 0.5153, 0.4956], ["In", "1a", 0.7912, 0.7924, 0.6396], ["Mo", "1a", 0.2929, 0.3087, 0.1121], ["O", "1a", 0.104, 0.3865, 0.83], ["O", "1a", 0.1908, 0.9226, 0.3108], ["O", "1a", 0.3785, 0.7014, 0.8179], ["O", "1a", 0.549, 0.2224, 0.3067], ["O", "1a", 0.6829, 0.116, 0.8212], ["O", "1a", 0.9052, 0.5893, 0.3023]]}}, "values": {"formation_energy_eV_per_atom": -2.375, "energy_above_hull_meV_per_atom": 52, "band_gap_eV": 1.28, "gap_is_direct": false, "least_direct_gap_eV": 1.42, "density_g_per_cm3": 5.31, "volume_Å3_per_atom": 11.12, "magnetic_order": "ferromagnetic", "kind_of_order_is_decided_in_this_method": true, "net_moment_μB_per_formula_unit": 1.0, "dimensions_of_bonding": 3, "is_polar": true, "nearest_neighbours_Å": {"Mo–O": 1.84, "Mg–O": 1.99, "In–O": 2.08}, "neighbours": {"Mg1 and Mg2": "6 O at 1.99 to 2.28 Å [MgO₆ octahedron, uneven bonds, angles 74 to 105°]", "In": "6 O at 2.08 to 2.38 Å [InO₆ octahedron, uneven bonds, angles 77 to 106°]", "Mo": "6 O at 1.84 to 2.07 Å [MoO₆ octahedron, uneven bonds, angles 79 to 101°]", "O1, O2, O3, O5 and O6": "2 Mg at 1.99 to 2.16 Å, 1 Mo at 1.97 to 2.07 Å and 1 In at 2.08 to 2.30 Å", "O4": "1 Mo at 1.84 Å, 2 Mg at 2.11 and 2.28 Å and 1 In at 2.38 Å"}, "shortest_distances_of_other_pairs_Å": {"Mg–Mo": 2.9, "Mg–In": 3.01, "In–Mo": 3.71, "Mg–Mg": 3.76}, "lowest_mixture_of_other_formulas": [{"formula": "MgO", "space_group": "Fm-3m", "share_of_atoms": 0.3, "formation_energy_eV_per_atom": -3.047, "structure_is_from": "the Materials Project"}, {"formula": "MgMoO4", "space_group": "C2/m", "share_of_atoms": 0.3, "formation_energy_eV_per_atom": -2.399, "structure_is_from": "the Materials Project"}, {"formula": "In2O3", "space_group": "Ia-3", "share_of_atoms": 0.25, "formation_energy_eV_per_atom": -1.94, "structure_is_from": "the Materials Project"}, {"formula": "MoO2", "space_group": "P4_2/mnm", "share_of_atoms": 0.15, "formation_energy_eV_per_atom": -2.052, "structure_is_from": "the Materials Project"}], "energy_above_that_mixture_meV_per_atom": 52}, "notes_on_the_results": {"notes": ["Through its 6 O, Mg1 shares a face with 1 In, edges with 3 Mo, and corners with 6 Mg (Mg–O–Mg 125 to 135°) and 3 In. Through its 6 O, Mg2 shares a face with 1 Mo, edges with 3 In, and corners with 6 Mg (Mg–O–Mg 125 to 135°) and 3 Mo. Through its 6 O, In shares a face with 1 Mg, edges with 3 Mg, and corners with 3 Mg and 6 Mo. Through its 6 O, Mo shares a face with 1 Mg, edges with 3 Mg, and corners with 3 Mg and 6 In.", "Occupations of the d shells' natural orbitals, out of 1 for each spin, with U = 2.7 eV on Mo: Mo, majority 0.98, 0.41, 0.38, 0.33, 0.32 and minority 0.38, 0.37, 0.28, 0.27, 0.21.", "The electrons with a U may settle in several states, and this is the lowest that a search found in this cell.", "The band gap is indirect, from a point near k = (0.17, 0.29, 0.54) to the zone-boundary point k = (0.5, 0, 0.5). Both edges of the gap belong to the majority spin. The least direct gap within one spin lies at the zone-boundary point k = (0.5, 0, 0.5). Here k is in the reciprocal axes of the conventional cell."]}, "run_times": {"relaxation_and_ground_state": ["The learned potential PET-MAD, first guess at the structure, which DFT may not use (10 atoms): 12 s on 4 vCPUs (AMD EPYC).", "r²SCAN+U single point, 18 runs: from 7 s (10 atoms, 60 k-points, light settings) to 24 s (20 atoms, 30 k-points, spin-polarised, light settings) on 4 vCPUs, summing to 4.4 min.", "r²SCAN+U single point, 3 runs (spin-polarised): from 14 s (40 atoms, 16 k-points, light settings) to 2.8 min (40 atoms, 98 k-points) on 16 vCPUs (AMD EPYC), summing to 3.6 min.", "r²SCAN+U search for the lowest filling of the orbitals, 2 runs (10 atoms, 3×3×3 k-mesh, spin-polarised, light settings): 12 to 47 s each on 4 vCPUs (AMD EPYC).", "r²SCAN+U relaxation, 3 runs (10 atoms, spin-polarised): from 27 s (7×7×7 k-mesh, 2 steps) to 33 s (392 k-points, 2 steps) on 16 vCPUs (AMD EPYC), summing to 88 s.", "r²SCAN+U single point with band energies, 2 runs (10 atoms, 392 k-points, spin-polarised): 23 s (bands at 22 k-points) and 35 s (bands at 263 k-points) on 16 vCPUs (AMD EPYC).", "Together these used 2.0 vCPU-hours."]}}